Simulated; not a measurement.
{"formula": "Na4SrSb2", "space_group": "R-3m", "property": "relaxed structure and formation energy", "method": {"name": "r²SCAN+rVV10", "program": "dft"}, "notes": ["A learned potential took the relaxation's first steps, and DFT finished it. No distortion of lower symmetry was looked for, except any that an order of spins or orbitals brings, so the crystal may be unstable against one.", "The values with spin–orbit coupling rest on a further run, with no atom moved. All the others leave it out.", "The hull is built from a list of measured and predicted phases of these elements, in the same method. Most of those were relaxed by a learned potential and then loosely by DFT, which in a few left the potential's cell as it was.", "A label such as Na1 counts that element's sites, in the structure's order.", "The formation energy is relative to bcc Na, fcc Sr (ferromagnetic in r²SCAN+rVV10, unlike the real metal; the moments lower that metal by about 8 meV per Sr atom) and rhombohedral Sb.", "Our list of phases has no other structure of this formula, so none was compared.", "The gap in r²SCAN+rVV10 is typically 20 to 30% too narrow, by our tests.", "With spin–orbit coupling a gap in r²SCAN+rVV10 is usually too narrow, so it needn't be nearer the real one than the gap without."], "structure": {"cell": {"a": 5.233, "c": 26.063}, "sites": [["Na", "6c", 0, 0, 0.1372], ["Na", "6c", 0, 0, 0.4066], ["Sr", "3a", 0, 0, 0], ["Sb", "6c", 0, 0, 0.2587]], "relaxed_in": "r²SCAN+rVV10", "before_relaxation": {"source": "a calculated one from the Alexandria database", "space_group": "R-3m", "cell": {"a": 5.294, "c": 26.418}, "sites": [["Na", "6c", 0, 0, 0.1375], ["Na", "6c", 0, 0, 0.4084], ["Sr", "3a", 0, 0, 0], ["Sb", "6c", 0, 0, 0.2591]]}}, "values": {"formation_energy_eV_per_atom": -0.732, "energy_above_hull_meV_per_atom": 29, "cohesive_energy_eV_per_atom": 2.46, "band_gap_eV": 1.3, "gap_is_direct": false, "least_direct_gap_eV": 1.32, "density_g_per_cm3": 3.41, "volume_Å3_per_atom": 29.43, "magnetic_order": "none", "formation_energy_with_spin_orbit_eV_per_atom": -0.732, "band_gap_with_spin_orbit_eV": 1.18, "least_direct_gap_with_spin_orbit_eV": 1.18, "dimensions_of_bonding": 3, "is_polar": false, "nearest_neighbours_Å": {"Na–Sb": 3.02, "Na–Sr": 3.57}, "neighbours": {"Na1": "4 Sb (1 at 3.17 and 3 at 3.43 Å), 6 Na (3 at 3.39 and 3 at 3.45 Å) and 1 Sr at 3.58 Å", "Na2": "4 Sb (3 at 3.02 and 1 at 3.85 Å), 3 Na at 3.45 Å and 3 Sr at 3.57 Å", "Sr": "8 Na (6 at 3.57 and 2 at 3.58 Å) and 6 Sb at 3.59 Å", "Sb": "8 Na (7 at 3.02 to 3.43 and 1 at 3.85 Å) and 3 Sr at 3.59 Å"}, "lowest_mixture_of_other_formulas": [{"formula": "Na3Sb", "space_group": "P6_3/mmc", "share_of_atoms": 0.571, "formation_energy_eV_per_atom": -0.56, "structure_is_from": "the Materials Project"}, {"formula": "NaSrSb", "space_group": "P-62m", "share_of_atoms": 0.429, "formation_energy_eV_per_atom": -1.029, "structure_is_by_analogy": true}], "energy_above_that_mixture_meV_per_atom": 29}, "notes_on_the_results": {"notes": ["The relaxed crystal is itself among the listed phases, one from Alexandria.", "No moments survive from a start with parallel spins.", "The band gap is indirect, from a point near k = (0.06, 0.05, 0) to Γ. At their nearest, the two edges' k-points lie 0.13 Å⁻¹ apart. The least direct gap lies at Γ. Here k is in the reciprocal axes of the conventional cell."], "on_the_method": {"known_error": "On compounds with a large volume per atom in our tests, it missed measured formation enthalpies by 0.06 eV per atom and volumes by 1.7% on average. Its competing phases and elements may have used any of our builds. Put on one zero, their energies agreed within 0.13 meV per atom in nine of ten, but about one magnetic run in fifty ended in another state."}}, "run_times": {"relaxation_and_ground_state": ["The learned potential PET-MAD, first guess at the structure, which DFT may not use (7 atoms): 16 s on 4 vCPUs (AMD EPYC).", "r²SCAN+rVV10 single point, 3 runs (7 atoms): from 5 s (32 k-points) to 14 s (49 k-points, spin-polarised) on 4 vCPUs, summing to 25 s.", "r²SCAN+rVV10 relaxation (7 atoms, 49 k-points, 4 steps): 11 s on 4 vCPUs (Intel Xeon).", "r²SCAN+rVV10 single point with band energies, 4 runs (7 atoms, 49 k-points): from 4 s (bands at 3 k-points) to 11 s (bands at 35 k-points) on 4 vCPUs, summing to 27 s.", "r²SCAN+rVV10+SOC single point with band energies (7 atoms, 32 k-points, bands at 10 k-points): 18 s on 4 vCPUs (Intel Xeon).", "r²SCAN+rVV10+SOC single point with band energies (7 atoms, 32 k-points, with a search for the band edges over many further k-points): 5 s on 16 vCPUs (Intel Xeon).", "Together these used 7.8 vCPU-minutes."]}}